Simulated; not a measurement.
{"formula": "Sr2CaPd4Bi3", "space_group": "P-4m2", "property": "plasma frequency and Fermi velocity", "method": {"name": "r²SCAN+rVV10", "program": "The DFT code and BoltzTraP2 26.3.1", "known_error": "In our tests on 28 metals, its plasma frequencies missed the measured ones by 13% in the median and were mostly too high, most of all in the magnets Fe and FeSn, at 1.7 and 2.6 times the measured."}, "notes": ["BoltzTraP2 interpolated the bands from 216 irreducible k-points. The sums over the Fermi surface are at 300 K, without spin–orbit coupling. The plasma frequency is Drude's, unscreened. All electrons are taken to have one mean free path λ, which isn't calculated. Correlations that make electrons heavier are left out."], "values": {"plasma_frequency_eV": 3.2, "rms_fermi_velocity_1e5_m_per_s": 4.71, "resistivity_times_mean_free_path_1e-16_ohm_m2": 23.2, "lowest_plasma_frequency_eV": 2.45, "highest_plasma_frequency_eV": 3.52, "resistivity_times_mean_free_path_along_best_axis_1e-16_ohm_m2": 18.7, "resistivity_times_mean_free_path_along_worst_axis_1e-16_ohm_m2": 44.0}, "structure": {"cell": {"a": 4.707, "c": 11.372}, "sites": [["Sr", "2g", 0, 0.5, 0.276], ["Ca", "1a", 0, 0, 0], ["Pd", "1c", 0.5, 0.5, 0.5], ["Pd", "1d", 0, 0, 0.5], ["Pd", "2g", 0, 0.5, 0.8608], ["Bi", "1b", 0.5, 0.5, 0], ["Bi", "2g", 0, 0.5, 0.6261]], "relaxed_in": "r²SCAN+rVV10", "starting_structure": "a calculated one from the Alexandria database"}, "ground_state": {"method": "r²SCAN+rVV10", "program": "dft", "energy_above_hull_meV_per_atom": 57, "magnetic_order": "none"}, "notes_on_the_results": {"notes": ["The plasma frequency is 3.52 eV in the ab plane and 2.45 along c, with a root mean square of 3.20. On their own k-mesh, these sums have 0.45 states per eV and atom at the Fermi level.", "The resistivity times λ is 18.7 × 10⁻¹⁶ Ω m² in the ab plane and 44.0 along c, with a harmonic mean of 23.2."]}, "run_times": {"this_property": ["r²SCAN+rVV10 single point with band energies, 5 runs (10 atoms, 196 k-points): from 12 s (bands at 40 k-points) to 48 s (bands at 320 k-points) on 16 vCPUs (AMD EPYC), summing to 2.2 min.", "BoltzTraP2, band interpolation and Boltzmann transport, 3 runs (10 atoms, 6 bands): from 3 s (40 irreducible k-points) to 4 s (216 irreducible k-points) on 4 vCPUs (AMD EPYC), summing to 11 s.", "Together these used 36 vCPU-minutes."]}}